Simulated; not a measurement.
{"series": "Ions by the loss of Cp from MCpH2, in the gas", "what_changes": "the central atom, M", "about": "These values are gathered from the members' own records, and the series may have further members that aren't given here. A pair of members is compared in the methods that have both. The methods disagree on it if two put it in opposite orders, each by more than any stated margin, and it's otherwise too close to tell if one is within that margin. Signs are counted likewise. A percentage is null where the mean size is within the margin. Agreement between methods doesn't show that they're right.", "quantities": [{"quantity": "the threshold at 0 K of dissociative attachment, with the electron on what is lost, in eV", "methods_and_checks": ["A threshold is the least energy that an electron has to bring for the parts at rest, with no barrier or resonance calculated, and a negative one means that the step gives out energy. Single points in PySCF, in a triple-zeta basis with diffuse functions (quadruple zeta for CCSD(T)), on ωB97X-D3(BJ) structures, with a shared spin–orbit shift and, unless the value is vertical, zero-point energy. A member may never have been made. Each ion has the lowest form that any start reached. Other isomers weren't searched for, and may lie lower. Thresholds of attachment aren't checked against measurements."], "members": [{"member": "e⁻ + TiCpH2 → TiH2 + Cp⁻", "note": "ωB97M-V is 0.36 eV from CCSD(T) for this value, so the main value is unsure.", "ωB97M-V": 2.26, "PBE0-D3(BJ)": 2.3, "r²SCAN-D4": 2.33, "B2GP-PLYP-D3(BJ)": 2.39, "CCSD(T)": 2.62}, {"member": "e⁻ + ZrCpH2 → ZrH2 + Cp⁻", "ωB97M-V": 2.93, "PBE0-D3(BJ)": 2.86, "r²SCAN-D4": 2.77, "B2GP-PLYP-D3(BJ)": 3.02, "CCSD(T)": 3.05}, {"member": "e⁻ + HfCpH2 → HfH2 + Cp⁻", "note": "In ωB97M-V, HfH2 is a mixture of spins (⟨S²⟩ is 0.32, against 0.00 for a pure singlet), and no energy is corrected for that.", "ωB97M-V": 2.97, "PBE0-D3(BJ)": 3.03, "r²SCAN-D4": 3.03, "B2GP-PLYP-D3(BJ)": 3.14, "CCSD(T)": 2.98}, {"member": "e⁻ + MoCpH2 → MoH2 + Cp⁻", "ωB97M-V": 1.71, "PBE0-D3(BJ)": 1.63, "r²SCAN-D4": 1.54, "B2GP-PLYP-D3(BJ)": 1.81, "CCSD(T)": 1.78}, {"member": "e⁻ + WCpH2 → WH2 + Cp⁻", "note": "The methods disagree on the spin of WCpH2: the doublet is lower in B2GP-PLYP-D3(BJ), by up to 0.05 eV. The relaxed WCpH2 is taken as the quartet in every method. ", "ωB97M-V": 2.55, "PBE0-D3(BJ)": 2.44, "r²SCAN-D4": 2.33, "B2GP-PLYP-D3(BJ)": 2.64, "CCSD(T)": 2.48}, {"member": "e⁻ + AlCpH2 → AlH2 + Cp⁻", "ωB97M-V": 1.72, "PBE0-D3(BJ)": 1.6, "r²SCAN-D4": 1.56, "B2GP-PLYP-D3(BJ)": 1.54, "CCSD(T)": 1.6}, {"member": "e⁻ + SiCpH2 → SiH2 + Cp⁻", "ωB97M-V": 0.11, "PBE0-D3(BJ)": 0.48, "r²SCAN-D4": 0.56, "B2GP-PLYP-D3(BJ)": 0.29, "CCSD(T)": 0.23}], "agreement": {"margin": 0.05, "all methods": {"on_each_member's_sign": {"agree": 7, "disagree": 0}, "on_each_pair's_order": {"agree": 18, "disagree": 2, "too_close_to_tell": 1}}, "PBE0-D3(BJ) against ωB97M-V": {"on_each_member's_sign": {"agree": 7, "disagree": 0}, "on_each_pair's_order": {"agree": 19, "disagree": 0, "too_close_to_tell": 2}, "mean_difference": 0.0129, "mean_absolute_difference_as_percent_of_the_mean_size": 6.0, "mean_absolute_difference_in_changes_between_members_as_percent_of_their_mean_size": 16.3}, "r²SCAN-D4 against ωB97M-V": {"on_each_member's_sign": {"agree": 7, "disagree": 0}, "on_each_pair's_order": {"agree": 18, "disagree": 0, "too_close_to_tell": 3}, "mean_difference": -0.0186, "mean_absolute_difference_as_percent_of_the_mean_size": 9.1, "mean_absolute_difference_in_changes_between_members_as_percent_of_their_mean_size": 22.9}, "B2GP-PLYP-D3(BJ) against ωB97M-V": {"on_each_member's_sign": {"agree": 7, "disagree": 0}, "on_each_pair's_order": {"agree": 19, "disagree": 0, "too_close_to_tell": 2}, "mean_difference": 0.0829, "mean_absolute_difference_as_percent_of_the_mean_size": 6.6, "mean_absolute_difference_in_changes_between_members_as_percent_of_their_mean_size": 10.8}, "CCSD(T) against ωB97M-V": {"on_each_member's_sign": {"agree": 7, "disagree": 0}, "on_each_pair's_order": {"agree": 18, "disagree": 1, "too_close_to_tell": 2}, "mean_difference": 0.07, "mean_absolute_difference_as_percent_of_the_mean_size": 6.1, "mean_absolute_difference_in_changes_between_members_as_percent_of_their_mean_size": 16.3}}}, {"quantity": "the threshold at 0 K of dissociative ionisation, in eV", "methods_and_checks": ["A threshold is the least energy that an electron has to bring for the parts at rest, with no barrier or resonance calculated, and a negative one means that the step gives out energy. Single points in PySCF, in a triple-zeta basis with diffuse functions (quadruple zeta for CCSD(T)), on ωB97X-D3(BJ) structures, with a shared spin–orbit shift and, unless the value is vertical, zero-point energy. A member may never have been made. Each ion has the lowest form that any start reached. Other isomers weren't searched for, and may lie lower. The check that follows covers only the members that are marked as within it. On 16 measured thresholds of dissociative ionisation (of halomethanes, three hydrides and three carbonyls), ωB97M-V is off by a mean of 0.25 eV (2.1%), which passes the limit of 3% that was set beforehand, as do its trends."], "members": [{"member": "e⁻ + TiCpH2 → TiH2⁺ (rearranged) + Cp + 2 e⁻", "note": "TiH2⁺ has 1 new H–H contact at a bonding distance (0.77 Å). So this value isn't comparable with an intact ion's. ωB97M-V is 0.60 eV from CCSD(T) for this value, so the main value is unsure.", "ωB97M-V": 10.95, "PBE0-D3(BJ)": 10.89, "r²SCAN-D4": 10.92, "B2GP-PLYP-D3(BJ)": 11.05, "CCSD(T)": 11.55}, {"member": "e⁻ + ZrCpH2 → ZrH2⁺ + Cp + 2 e⁻", "ωB97M-V": 11.58, "PBE0-D3(BJ)": 11.62, "r²SCAN-D4": 11.61, "B2GP-PLYP-D3(BJ)": 11.82, "CCSD(T)": 11.83}, {"member": "e⁻ + HfCpH2 → HfH2⁺ + Cp + 2 e⁻", "ωB97M-V": 11.83, "PBE0-D3(BJ)": 11.78, "r²SCAN-D4": 11.79, "B2GP-PLYP-D3(BJ)": 11.93, "CCSD(T)": 11.87}, {"member": "e⁻ + MoCpH2 → MoH2⁺ (rearranged) + Cp + 2 e⁻", "note": "MoH2⁺ has 1 new H–H contact at a bonding distance (0.77 Å). So this value isn't comparable with an intact ion's.", "ωB97M-V": 10.49, "PBE0-D3(BJ)": 10.47, "r²SCAN-D4": 10.55, "B2GP-PLYP-D3(BJ)": 10.6, "CCSD(T)": 10.61}, {"member": "e⁻ + WCpH2 → WH2⁺ (rearranged) + Cp + 2 e⁻", "note": "WH2⁺ has 1 new H–H contact at a bonding distance (0.80 Å). So this value isn't comparable with an intact ion's. The methods disagree on the spin of WCpH2: the doublet is lower in B2GP-PLYP-D3(BJ), by up to 0.05 eV. The relaxed WCpH2 is taken as the quartet in every method. ", "ωB97M-V": 12.64, "PBE0-D3(BJ)": 12.5, "r²SCAN-D4": 12.44, "B2GP-PLYP-D3(BJ)": 12.74, "CCSD(T)": 12.49}, {"member": "e⁻ + AlCpH2 → AlH2⁺ + Cp + 2 e⁻", "ωB97M-V": 10.47, "PBE0-D3(BJ)": 10.55, "r²SCAN-D4": 10.53, "B2GP-PLYP-D3(BJ)": 10.44, "CCSD(T)": 10.51}, {"member": "e⁻ + SiCpH2 → SiH2⁺ + Cp + 2 e⁻", "ωB97M-V": 10.94, "PBE0-D3(BJ)": 11.15, "r²SCAN-D4": 11.12, "B2GP-PLYP-D3(BJ)": 11.03, "CCSD(T)": 11.15}], "agreement": {"margin": 0.05, "all methods": {"on_each_member's_sign": {"agree": 7, "disagree": 0}, "on_each_pair's_order": {"agree": 18, "disagree": 2, "too_close_to_tell": 1}}, "PBE0-D3(BJ) against ωB97M-V": {"on_each_member's_sign": {"agree": 7, "disagree": 0}, "on_each_pair's_order": {"agree": 19, "disagree": 0, "too_close_to_tell": 2}, "mean_difference": 0.00857, "mean_absolute_difference_as_percent_of_the_mean_size": 0.8, "mean_absolute_difference_in_changes_between_members_as_percent_of_their_mean_size": 14.4}, "r²SCAN-D4 against ωB97M-V": {"on_each_member's_sign": {"agree": 7, "disagree": 0}, "on_each_pair's_order": {"agree": 19, "disagree": 0, "too_close_to_tell": 2}, "mean_difference": 0.00857, "mean_absolute_difference_as_percent_of_the_mean_size": 0.8, "mean_absolute_difference_in_changes_between_members_as_percent_of_their_mean_size": 14.5}, "B2GP-PLYP-D3(BJ) against ωB97M-V": {"on_each_member's_sign": {"agree": 7, "disagree": 0}, "on_each_pair's_order": {"agree": 19, "disagree": 0, "too_close_to_tell": 2}, "mean_difference": 0.101, "mean_absolute_difference_as_percent_of_the_mean_size": 1.0, "mean_absolute_difference_in_changes_between_members_as_percent_of_their_mean_size": 8.6}, "CCSD(T) against ωB97M-V": {"on_each_member's_sign": {"agree": 7, "disagree": 0}, "on_each_pair's_order": {"agree": 18, "disagree": 0, "too_close_to_tell": 3}, "mean_difference": 0.159, "mean_absolute_difference_as_percent_of_the_mean_size": 1.8, "mean_absolute_difference_in_changes_between_members_as_percent_of_their_mean_size": 28.9}}}, {"quantity": "the threshold at 0 K of dissociative attachment, with the electron on what remains, in eV", "methods_and_checks": ["A threshold is the least energy that an electron has to bring for the parts at rest, with no barrier or resonance calculated, and a negative one means that the step gives out energy. Single points in PySCF, in a triple-zeta basis with diffuse functions (quadruple zeta for CCSD(T)), on ωB97X-D3(BJ) structures, with a shared spin–orbit shift and, unless the value is vertical, zero-point energy. A member may never have been made. Each ion has the lowest form that any start reached. Other isomers weren't searched for, and may lie lower. Thresholds of attachment aren't checked against measurements."], "members": [{"member": "e⁻ + TiCpH2 → TiH2⁻ + Cp", "note": "The doublet of TiH2⁻ lies too close to its quartet to be sure of its spin.", "ωB97M-V": 3.5, "PBE0-D3(BJ)": 3.37, "r²SCAN-D4": 3.34, "B2GP-PLYP-D3(BJ)": 3.72, "CCSD(T)": 3.84}, {"member": "e⁻ + ZrCpH2 → ZrH2⁻ + Cp", "note": "In the reference determinant of B2GP-PLYP-D3(BJ), ZrH2⁻ is a mixture of spins (⟨S²⟩ is 1.32, against 0.75 for a pure doublet), which makes B2GP-PLYP-D3(BJ) less sure.", "ωB97M-V": 4.01, "PBE0-D3(BJ)": 3.98, "r²SCAN-D4": 3.82, "B2GP-PLYP-D3(BJ)": 4.28, "CCSD(T)": 4.0}, {"member": "e⁻ + HfCpH2 → HfH2⁻ + Cp", "note": "In the reference determinant of B2GP-PLYP-D3(BJ), HfH2⁻ is a mixture of spins (⟨S²⟩ is 1.10, against 0.75 for a pure doublet), which makes B2GP-PLYP-D3(BJ) less sure.", "ωB97M-V": 4.22, "PBE0-D3(BJ)": 4.18, "r²SCAN-D4": 4.09, "B2GP-PLYP-D3(BJ)": 4.47, "CCSD(T)": 4.12}, {"member": "e⁻ + MoCpH2 → MoH2⁻ + Cp", "ωB97M-V": 2.48, "PBE0-D3(BJ)": 2.37, "r²SCAN-D4": 2.26, "B2GP-PLYP-D3(BJ)": 2.71, "CCSD(T)": 2.52}, {"member": "e⁻ + WCpH2 → WH2⁻ + Cp", "note": "The methods disagree on the spin of WCpH2: the doublet is lower in B2GP-PLYP-D3(BJ), by up to 0.05 eV. The relaxed WCpH2 is taken as the quartet in every method. ", "ωB97M-V": 3.59, "PBE0-D3(BJ)": 3.42, "r²SCAN-D4": 3.3, "B2GP-PLYP-D3(BJ)": 3.84, "CCSD(T)": 3.49}, {"member": "e⁻ + AlCpH2 → AlH2⁻ + Cp", "ωB97M-V": 2.39, "PBE0-D3(BJ)": 2.34, "r²SCAN-D4": 2.32, "B2GP-PLYP-D3(BJ)": 2.45, "CCSD(T)": 2.3}, {"member": "e⁻ + SiCpH2 → SiH2⁻ + Cp", "ωB97M-V": 0.92, "PBE0-D3(BJ)": 0.98, "r²SCAN-D4": 0.87, "B2GP-PLYP-D3(BJ)": 1.1, "CCSD(T)": 0.98}], "agreement": {"margin": 0.05, "all methods": {"on_each_member's_sign": {"agree": 7, "disagree": 0}, "on_each_pair's_order": {"agree": 19, "disagree": 2}}, "PBE0-D3(BJ) against ωB97M-V": {"on_each_member's_sign": {"agree": 7, "disagree": 0}, "on_each_pair's_order": {"agree": 19, "disagree": 0, "too_close_to_tell": 2}, "mean_difference": -0.0671, "mean_absolute_difference_as_percent_of_the_mean_size": 2.8, "mean_absolute_difference_in_changes_between_members_as_percent_of_their_mean_size": 6.7}, "r²SCAN-D4 against ωB97M-V": {"on_each_member's_sign": {"agree": 7, "disagree": 0}, "on_each_pair's_order": {"agree": 19, "disagree": 1, "too_close_to_tell": 1}, "mean_difference": -0.159, "mean_absolute_difference_as_percent_of_the_mean_size": 5.3, "mean_absolute_difference_in_changes_between_members_as_percent_of_their_mean_size": 7.6}, "B2GP-PLYP-D3(BJ) against ωB97M-V": {"on_each_member's_sign": {"agree": 7, "disagree": 0}, "on_each_pair's_order": {"agree": 21, "disagree": 0}, "mean_difference": 0.209, "mean_absolute_difference_as_percent_of_the_mean_size": 6.9, "mean_absolute_difference_in_changes_between_members_as_percent_of_their_mean_size": 5.6}, "CCSD(T) against ωB97M-V": {"on_each_member's_sign": {"agree": 7, "disagree": 0}, "on_each_pair's_order": {"agree": 20, "disagree": 1}, "mean_difference": 0.02, "mean_absolute_difference_as_percent_of_the_mean_size": 3.5, "mean_absolute_difference_in_changes_between_members_as_percent_of_their_mean_size": 12.4}}}]}